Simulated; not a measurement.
{"formula": "K6Fe3Br14", "space_group": "P1", "property": "electric field gradients and quadrupole couplings", "method": {"name": "r²SCAN+U+rVV10 (U = 2.5 eV on Fe)", "program": "dft", "known_error": "In our tests on 74 crystals, none a known magnet or with a U, 83 quadrupole couplings lay typically 10% from the measured ones, but small ones can be far off, and in four salts with nearly degenerate d orbitals Fe's Mössbauer splittings were mostly 1.6 to 3 times too large."}, "notes": ["The gradients are for atoms at rest. Vzz is the tensor's principal value of largest size. A coupling is the size of eQVzz/h, for the isotope's tabulated quadrupole moment Q (Stone, IAEA, INDC(NDS)-0833, 2021). A site's number counts its element's sites in the structure's order.", "The gradients are those of the magnetic state, whose order, uneven filling of the orbitals or slight distortion can give a site a gradient or an asymmetry that the structure's symmetry forbids. Where it makes a site's atoms differ, the largest is given. An NQR line leaves out the hyperfine field of that order, which would split it.", "The remaining notes are on the crystal's structure and ground state.", "The crystal's structure is within 0.1 Å of space group P3.", "In our tests on five chlorides and bromides, the gap in r²SCAN with a U was up to 1.5 eV too narrow.", "r²SCAN+U+rVV10 can choose the wrong magnetic order, or give one to a crystal that really has none.", "With a U, an order of the d orbitals can distort a crystal far more than it really does."], "caution": "Some of these results are doubtful; see the notes after them.", "structure": {"cell": {"a": 6.586, "b": 11.348, "c": 11.359, "alpha": 119.87, "beta": 90.1, "gamma": 90.17}, "sites": [["K", "1a", 0, 0, 0], ["K", "1a", 0.0001, 0.0752, 0.5984], ["K", "1a", 0.0149, 0.6, 0.5239], ["K", "1a", 0.5418, 0.3633, 0.1518], ["K", "1a", 0.5418, 0.4453, 0.7347], ["K", "1a", 0.5419, 0.8636, 0.2363], ["Fe", "1a", 0.1079, 0.5582, 0.0402], ["Fe", "1a", 0.2337, 0.2236, 0.3735], ["Fe", "1a", 0.5887, 0.8915, 0.707], ["Br", "1a", 0.0127, 0.0067, 0.2884], ["Br", "1a", 0.0149, 0.3099, 0.2424], ["Br", "1a", 0.0154, 0.3559, 0.59], ["Br", "1a", 0.2182, 0.897, 0.7111], ["Br", "1a", 0.2278, 0.335, 0.9066], ["Br", "1a", 0.2311, 0.6464, 0.2632], ["Br", "1a", 0.232, 0.6924, 0.9512], ["Br", "1a", 0.452, 0.0913, 0.1579], ["Br", "1a", 0.4521, 0.1397, 0.5066], ["Br", "1a", 0.4568, 0.438, 0.4564], ["Br", "1a", 0.7103, 0.1282, 0.8496], ["Br", "1a", 0.715, 0.7946, 0.4717], ["Br", "1a", 0.7166, 0.7459, 0.7957], ["Br", "1a", 0.7478, 0.559, 0.0407]], "relaxed_in": "r²SCAN+U+rVV10 (U = 2.5 eV on Fe)", "starting_structure": "a calculated one from the Alexandria database"}, "values": {"sites": {"K1": {"Vzz_1e21_V_per_m2": -1.44, "asymmetry": 0.21, "isotope": "39K", "quadrupole_coupling_size_MHz": 2.1, "highest_NQR_line_MHz": 1.06}, "K2": {"Vzz_1e21_V_per_m2": -1.42, "asymmetry": 0.21, "isotope": "39K", "quadrupole_coupling_size_MHz": 2.07, "highest_NQR_line_MHz": 1.04}, "K3": {"Vzz_1e21_V_per_m2": -1.43, "asymmetry": 0.21, "isotope": "39K", "quadrupole_coupling_size_MHz": 2.09, "highest_NQR_line_MHz": 1.05}, "K4": {"Vzz_1e21_V_per_m2": 1.13, "asymmetry": 0.88, "isotope": "39K", "quadrupole_coupling_size_MHz": 1.64, "highest_NQR_line_MHz": 0.921}, "K5": {"Vzz_1e21_V_per_m2": 1.17, "asymmetry": 0.81, "isotope": "39K", "quadrupole_coupling_size_MHz": 1.71, "highest_NQR_line_MHz": 0.942}, "K6": {"Vzz_1e21_V_per_m2": 1.08, "asymmetry": 0.95, "isotope": "39K", "quadrupole_coupling_size_MHz": 1.57, "highest_NQR_line_MHz": 0.898}, "Fe1": {"Vzz_1e21_V_per_m2": 0.93, "asymmetry": 0.1}, "Fe2": {"Vzz_1e21_V_per_m2": 0.33, "asymmetry": 0.28}, "Fe3": {"Vzz_1e21_V_per_m2": 19.7, "asymmetry": 0.02}, "Br1": {"Vzz_1e21_V_per_m2": 24.8, "asymmetry": 0.14, "Vzz_axis": "towards a neighbouring Fe", "isotope": "79Br", "quadrupole_coupling_size_MHz": 185, "highest_NQR_line_MHz": 92.8}, "Br2": {"Vzz_1e21_V_per_m2": 24.9, "asymmetry": 0.14, "Vzz_axis": "towards a neighbouring Fe", "isotope": "79Br", "quadrupole_coupling_size_MHz": 186, "highest_NQR_line_MHz": 93.4}, "Br3": {"Vzz_1e21_V_per_m2": 24.9, "asymmetry": 0.14, "Vzz_axis": "towards a neighbouring Fe", "isotope": "79Br", "quadrupole_coupling_size_MHz": 186, "highest_NQR_line_MHz": 93.3}, "Br4": {"Vzz_1e21_V_per_m2": 15.1, "asymmetry": 0.12, "Vzz_axis": "along a (towards a neighbouring Fe)", "isotope": "79Br", "quadrupole_coupling_size_MHz": 112, "highest_NQR_line_MHz": 56.4}, "Br5": {"Vzz_1e21_V_per_m2": 21.5, "asymmetry": 0.05, "Vzz_axis": "towards a neighbouring Fe", "isotope": "79Br", "quadrupole_coupling_size_MHz": 160, "highest_NQR_line_MHz": 80.3}, "Br6": {"Vzz_1e21_V_per_m2": 21.6, "asymmetry": 0.05, "Vzz_axis": "towards a neighbouring Fe", "isotope": "79Br", "quadrupole_coupling_size_MHz": 161, "highest_NQR_line_MHz": 80.5}, "Br7": {"Vzz_1e21_V_per_m2": 21.5, "asymmetry": 0.04, "Vzz_axis": "towards a neighbouring Fe", "isotope": "79Br", "quadrupole_coupling_size_MHz": 160, "highest_NQR_line_MHz": 80.2}, "Br8": {"Vzz_1e21_V_per_m2": 24.5, "asymmetry": 0.09, "Vzz_axis": "towards a neighbouring Fe", "isotope": "79Br", "quadrupole_coupling_size_MHz": 183, "highest_NQR_line_MHz": 91.6}, "Br9": {"Vzz_1e21_V_per_m2": 24.4, "asymmetry": 0.08, "Vzz_axis": "towards a neighbouring Fe", "isotope": "79Br", "quadrupole_coupling_size_MHz": 182, "highest_NQR_line_MHz": 91.2}, "Br10": {"Vzz_1e21_V_per_m2": 24.6, "asymmetry": 0.08, "Vzz_axis": "towards a neighbouring Fe", "isotope": "79Br", "quadrupole_coupling_size_MHz": 183, "highest_NQR_line_MHz": 91.8}, "Br11": {"Vzz_1e21_V_per_m2": 16.3, "asymmetry": 0.08, "Vzz_axis": "towards a neighbouring Fe", "isotope": "79Br", "quadrupole_coupling_size_MHz": 121, "highest_NQR_line_MHz": 60.8}, "Br12": {"Vzz_1e21_V_per_m2": 16.3, "asymmetry": 0.28, "Vzz_axis": "towards a neighbouring Fe", "isotope": "79Br", "quadrupole_coupling_size_MHz": 122, "highest_NQR_line_MHz": 61.6}, "Br13": {"Vzz_1e21_V_per_m2": 16.3, "asymmetry": 0.24, "Vzz_axis": "towards a neighbouring Fe", "isotope": "79Br", "quadrupole_coupling_size_MHz": 122, "highest_NQR_line_MHz": 61.5}, "Br14": {"Vzz_1e21_V_per_m2": 21.0, "asymmetry": 0.0, "Vzz_axis": "along a (towards a neighbouring Fe)", "isotope": "79Br", "quadrupole_coupling_size_MHz": 157, "highest_NQR_line_MHz": 78.4}}}, "ground_state": {"method": "r²SCAN+U+rVV10", "program": "dft", "energy_above_hull_meV_per_atom": 7, "magnetic_order": "ferrimagnetic", "kind_of_order_is_decided_in_this_method": false}, "notes_on_the_results": {"notes": ["By Löwdin's projections, Br1's p orbital along the axis of Vzz holds 1.76 electrons, and the two across it 1.94 each on average; Br2's p orbital along the axis of Vzz holds 1.76 electrons, and the two across it 1.94 each on average; Br3's p orbital along the axis of Vzz holds 1.76 electrons, and the two across it 1.94 each on average. These counts move charge from anions to cations, so they compare only between sites with like neighbours, and to about 0.03 electron. In our tests an imbalance of under 0.2 electron followed the gradient poorly.", "Where the asymmetry is near 1, Vzz's sign and axis say little.", "The remaining notes are on the crystal's structure and ground state.", "The crystal's relaxation began in space group P3 with 23 atoms in the primitive cell, and didn't keep that symmetry.", "The magnetic order is undecided, since the lowest states are too close to rank with confidence.", "The electrons with a U may settle in several states, and this is the lowest that a search found in this cell."]}, "run_times": {"this_property": ["r²SCAN+U+rVV10 single point with electric field gradients (23 atoms, 80 k-points, spin-polarised): 4.0 min on 16 vCPUs (Intel Xeon).", "r²SCAN+U+rVV10 single point (23 atoms, 80 k-points, spin-polarised): 5.8 min on 16 vCPUs (Intel Xeon).", "Together these used 2.6 vCPU-hours."]}}